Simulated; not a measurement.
{"title": "Later ligand exchange, on amorphous SiO₂ with 4.1 OH per nm²: first AlEt₃ monomer binds at O–H and loses Et as C₂H₆; then the grafted group loses Et as C₂H₆ to another O–H; and in this step the grafted group loses Et as C₂H₆ to another O–H", "sort": "later ligand exchange", "process": "Steps of this sort occur in a precursor's half-cycle of atomic layer deposition. These molecules and this surface are one of many combinations that were calculated for comparison, and need not be a working process.", "equation": "O–H* + (O)₂AlEt* → (O)₃Al* + C₂H₆", "notation": "A star marks what is bound to the surface. The atoms before a grafted atom count the surface's hydrogens that its ligands have taken, and it may be bonded to more. Et is ethyl.", "surface": "amorphous SiO₂ with 4.1 OH per nm², carrying the product of O–H* + AlEt₃ → O–AlEt₂* + C₂H₆, and then of O–H* + O–AlEt₂* → (O)₂AlEt* + C₂H₆. Its Al atom is bonded to two O of the face's own", "molecules": ["AlEt₃, triethylaluminium", "C₂H₆, ethane"], "series": [{"series": "on several surfaces: first AlEt₃ monomer binds at X–H and loses Et as C₂H₆; then the grafted group loses Et as C₂H₆ to another X–H; and in this step the grafted group loses Et as C₂H₆ to another X–H", "what_changes": "the surface", "here": "amorphous SiO₂ with 4.1 OH per nm²"}, {"series": "on amorphous SiO₂ with 4.1 OH per nm²: first MEt₃ binds at O–H and loses Et as C₂H₆; then the grafted group loses Et as C₂H₆ to another O–H; and in this step the grafted group loses Et as C₂H₆ to another O–H", "what_changes": "the central atom M", "here": "Al"}, {"series": "on amorphous SiO₂ with 4.1 OH per nm²: first AlL₃ binds at O–H and loses L as HL; then the grafted group loses L as HL to another O–H; and in this step the grafted group loses L as HL to another O–H", "what_changes": "the ligand L", "here": "Et"}, {"series": "on amorphous SiO₂ with 4.1 OH per nm²: AlEt₃ monomer loses one Et after another, the first as it arrives from the gas", "what_changes": "the number of ligands already lost", "here": 2}], "method": {"slab": "The slab was cut from a glass that the learned potential PET-MAD-S 1.6 quenched from the melt, and that r²SCAN+rVV10 relaxed to zero stress. Its lower part is held, and the cut bonds there are capped with H or OH. That potential chose which silanols to condense, and annealed the top, and r²SCAN+rVV10 then chose among several forms. This is one patch of 1.5 nm² of one glass, whose sites differ from each other and from other patches'. It has strained small rings, and hollows about 5 Å deep. The first exchange was kept to silanols with another Si's within 3.2 Å, so that a second is in reach. For this record DFT relaxed all but the 34 held atoms of the slab's 107 (AlSi₂₉C₂H₁₅O₆₀), in a periodic cell of 12.05 by 12.04 Å at 91° (1.45 nm²) that is 27.5 Å high.", "dft": "Plane-wave PAW DFT in our DFT code, with a cutoff of 540 eV (around which the plane waves fade out), the Γ point alone, Gaussian smearing of 0.01 eV and a dipole correction. Each gas is one molecule in a box, at the same cutoff. Structures were converged on r²SCAN+rVV10's own forces, to 0.03 eV/Å unless a doubt says otherwise, by our optimiser, in which a learned potential only chooses the next point. Each energy is then a single point with a search for lower electronic states, magnetic ones included. The values in HSE06-D3(BJ), rev-vdW-DF2, RPBE and ωB97M-V are such single points on r²SCAN+rVV10's structures, and not those methods' own minima or saddles. RPBE has no dispersion term, so can put a state that dispersion binds, as it does a large adsorbed molecule, far too high.", "search": "Paths were searched with the potential PET-MAD (PET-MAD-S 1.6, learned from r²SCAN without spin), with D3(BJ) added. From 1 choice of reacting atoms it relaxed 280 poses with the bonds half made, tried to climb from 34 of them to saddles, and drove the bonds from 20 other starts, and found 54 paths, repeats included. A second learned potential made 156 further searches for saddles. 6 of the lowest paths were then tried in DFT. The record gives one that runs downhill from the gas if there is one, and otherwise the lowest, preferring those without side reactions. Each saddle has a negative curvature in DFT, and was followed down on both sides. A lower path, or another reaction altogether, may exist.", "clusters": "A value “on a cluster” is the slab's in ωB97M-V, plus the named method's less ωB97M-V's on C2H11AlO8Si2, which is cut from each structure around the reacting atoms, with H on its 5 cut bonds. A gas is its own cluster. Those runs are our DFT code's, all-electron and scalar-relativistic, with the functionals in x2c-TZVPPall with added diffuse functions, and with no counterpoise correction. CCSD(T) is on restricted Hartree–Fock orbitals, with a frozen core and frozen natural orbitals, in x2c-TZVPPall, and MP2 adds the step to x2c-QZVPPall with diffuse functions, without extrapolating. Whatever the cluster leaves out, such as most of a molecule's binding by dispersion, stays the hybrid's. As a test of the cut, the change from r²SCAN+rVV10 to ωB97M-V in the barrier differs by 0.01 eV between cluster and slab, or 1% of that value.", "zero_point_terms": "They are harmonic, from the vibrations of 13 atoms at and around the reacting bonds, with all the others held. Each is for r²SCAN+rVV10's own states, and needn't suit a method whose value is between others.", "warnings": "The optimiser's points go through the program's interface for dynamics, which can warn of a trajectory's energy whenever the search jumps to an unrelated structure. A real change of electronic state at a given structure shows against its single point, and is then listed as a doubt."}, "known_errors": ["This sort of step missed our check against measurements. Against 4 measured apparent activation energies, of silanes with silica's OH and of water with Al–CH₃, with zero-point terms added, r²SCAN+rVV10 was off by 0.27 eV on average (31% of their mean size), and too low in 2. On the same structures the error was 0.26 eV (30%) in HSE06-D3(BJ), 0.28 eV (33%) in rev-vdW-DF2, 0.48 eV (56%) in RPBE. Of 5 differences over 0.3 eV between those cases, r²SCAN+rVV10 had the right sign in 3, and was off by 0.45 eV (55%) on average. One reference was measured in supercritical CO₂, and one is our slope through two measured rates. No barrier of a metal precursor, or on a nitride, was checked. As a rough test of energies, one molecule's ligand exchanges in r²SCAN+rVV10 released this share of a whole cycle's measured heat, which includes the film's condensation: 72% for Al₂O₃.", "In 97 random steps of this kind, searched with one potential, a second search with twice the tries found a path more than 0.1 eV lower, or one with no barrier, in 16, where barriers averaged 0.9 eV. Three slower ones hadn't ended, and neither search can find a mechanism that wasn't among its routes.", "On our structures, mostly of non-metals, VASP's single points repeated 133 of r²SCAN+rVV10's barriers to 0.008 eV on average (1% of their mean size), and 159 reaction energies to 0.012 eV (1%). A finer k-mesh moved such values by under 0.01 eV on average (under 1%), and by 0.17 eV at most.", "Energies are electronic ones, extrapolated to no smearing, with no zero-point, thermal or entropy terms and no spin–orbit coupling. They hold for this slab and coverage, and the slab's size wasn't varied for this case."], "doubts": ["Some of these results are doubtful; see the notes after them."], "reacting_bonds": {"site_and_mechanism": "at an OH bonded to one Si, with that group's own hydrogen", "bonds_to_form": ["H95–C102", "Al100–O94"], "bonds_to_break": ["O94–H95", "Al100–C102"]}, "outcome": "Two saddles were found on the path. After that the atoms had to be dragged into the product's bonding, and fell out of it when they were let go, so the path's end is no minimum.", "values": [{"quantity": "barrier", "definition": "The energy of saddle 2 less that of the surface before the step. It's the path's largest rise from a minimum to a later saddle. The path itself starts 0.08 eV above the latter, and no barrier between those two was calculated.", "eV": {"r²SCAN+rVV10": 1.29, "CCSD(T) on a cluster": 1.6, "HSE06-D3(BJ)": 1.44, "rev-vdW-DF2": 1.38, "RPBE": 1.29, "ωB97M-V": 1.56}, "agreement": "The slab's 4 methods with dispersion span 0.27 eV, or 21% of r²SCAN+rVV10's value.", "zero_point_term_to_add_eV": {"r²SCAN+rVV10": -0.1}}, {"quantity": "reaction energy", "definition": "The energy of the products apart less that of the surface before the step. It's negative where the step releases energy. The surface after was relaxed from this path's end, and may not be in its lowest form.", "eV": {"r²SCAN+rVV10": 0.84, "CCSD(T) on a cluster": 0.91, "HSE06-D3(BJ)": 0.96, "rev-vdW-DF2": 0.88, "RPBE": 0.48, "ωB97M-V": 0.92}, "agreement": "The slab's 4 methods with dispersion agree on the sign, and span 0.12 eV, or 14% of r²SCAN+rVV10's value. RPBE, without dispersion, has the same sign as r²SCAN+rVV10.", "zero_point_term_to_add_eV": {"r²SCAN+rVV10": -0.01}}, {"quantity": "reaction energy to the lowest product found", "definition": "The same equation's energy, to the lowest product found, which DFT relaxed from a like state that this or another case had reached on the same face. This case's series take this value. In it O96 is bonded to Si72 and Al100; O97 is bonded to Si74 and Al100; O98 is bonded to Si79 and Al100; Al100 is bonded to O96, O97 and O98.", "eV": {"r²SCAN+rVV10": 0.03, "HSE06-D3(BJ)": 0.18, "rev-vdW-DF2": 0.04, "RPBE": -0.2, "ωB97M-V": 0.09}, "agreement": "The slab's 4 methods with dispersion agree on the sign, and span 0.15 eV."}], "rate_constants": {"about": "log₁₀ of rates in s⁻¹ over one saddle at one site, by harmonic transition-state theory. Each takes its method's energies, and r²SCAN+rVV10's quantum vibrations of the atoms that the zero-point terms cover, with those under 50 cm⁻¹ raised to that. The spread is that of the methods with dispersion. It isn't the whole error, since tunnelling, other paths, anharmonic motion and the other atoms' entropy are left out. None is given where a barrier is too low for the theory, or from a molecule that the method binds by under 3kT. They haven't been checked against measurements, and aren't rates of growth or etching.", "tables": [{"of": "From the surface before the step over saddle 2.", "rates": [{"celsius": 100, "log10_per_second": {"r²SCAN+rVV10": -3.6, "CCSD(T) on a cluster": -7.7, "HSE06-D3(BJ)": -5.7, "rev-vdW-DF2": -4.8, "RPBE": -3.6, "ωB97M-V": -7.2}, "spread_in_decades": 4.1}, {"celsius": 200, "log10_per_second": {"r²SCAN+rVV10": -0.2, "CCSD(T) on a cluster": -3.5, "HSE06-D3(BJ)": -1.8, "rev-vdW-DF2": -1.2, "RPBE": -0.2, "ωB97M-V": -3.0}, "spread_in_decades": 3.3}, {"celsius": 300, "log10_per_second": {"r²SCAN+rVV10": 2.1, "CCSD(T) on a cluster": -0.7, "HSE06-D3(BJ)": 0.7, "rev-vdW-DF2": 1.2, "RPBE": 2.0, "ωB97M-V": -0.3}, "spread_in_decades": 2.8}, {"celsius": 400, "log10_per_second": {"r²SCAN+rVV10": 3.6, "CCSD(T) on a cluster": 1.3, "HSE06-D3(BJ)": 2.4, "rev-vdW-DF2": 2.9, "RPBE": 3.6, "ωB97M-V": 1.6}, "spread_in_decades": 2.3}]}]}, "notes": ["Where two minima follow each other on the path, the saddle between them wasn't located. They can differ in conformation or in bonding."], "states": {"about": "All of these are r²SCAN+rVV10's, unless a key names another method. An atom's number is its place in the cell, and a bonded neighbour is any atom within about 1.3 times the sum of the covalent radii, which at a saddle can be a mere contact. Energies count from the surface before the step, with any arriving gas far away. An imaginary wavenumber is from DFT's curvature along a direction that the optimiser's model gave, so its size is a lower limit. A slab's gap and edges are those of the whole thin slab at its k-points, surface states and underside included, so they aren't the material's own. Where a molecule has no bound empty level, its LUMO is a state of its box. The dipole is the whole cell's, and is positive where its positive end is on top.", "in_order": [{"state": "the surface before the step", "is": "a minimum", "energy_eV": 0.0, "lengths_Å": {"H95–C102": 5.32, "Al100–O94": 4.34, "O94–H95": 0.97, "Al100–C102": 1.94}, "bonded_neighbours_Å": {"O94": "H95 0.97, Si72 1.61", "H95": "O94 0.97", "Al100": "O96 1.69, O97 1.72, C102 1.94", "C102": "H107 1.10, H106 1.10, C101 1.54, Al100 1.94"}, "bader_charges_e": {"O94": -1.49, "H95": 0.65, "Al100": 2.48, "C102": -0.72}, "gap_eV": {"r²SCAN+rVV10": 5.41, "HSE06-D3(BJ)": 6.28}, "band_edges_from_the_vacuum_eV": {"r²SCAN+rVV10": {"highest_filled": -7.17, "lowest_empty": -1.77}, "HSE06-D3(BJ)": {"highest_filled": -7.84, "lowest_empty": -1.55}}, "dipole_e_Å": -0.33}, {"state": "the path's start", "is": "a minimum", "energy_eV": 0.08, "lengths_Å": {"H95–C102": 4.7, "Al100–O94": 3.43, "O94–H95": 0.97, "Al100–C102": 1.93}}, {"state": "saddle 1", "is": "a saddle", "energy_eV": 0.23, "lengths_Å": {"H95–C102": 4.14, "Al100–O94": 2.69, "O94–H95": 0.96, "Al100–C102": 1.93}, "angles_deg": {"O94–H95–C102": 41, "Al100–C102–H95": 60, "H95–O94–Al100": 159, "C102–Al100–O94": 96}, "imaginary_wavenumber_per_cm": 78, "bonded_neighbours_Å": {"O94": "H95 0.96, Si72 1.64", "H95": "O94 0.96", "Al100": "O97 1.70, O96 1.73, C102 1.93", "C102": "H107 1.09, H106 1.10, C101 1.54, Al100 1.93"}, "bader_charges_e": {"O94": -1.47, "H95": 0.63, "Al100": 2.47, "C102": -0.73}, "gap_eV": {"r²SCAN+rVV10": 5.47, "HSE06-D3(BJ)": 6.34}, "dipole_e_Å": -0.33}, {"state": "intermediate 1", "is": "a minimum", "energy_eV": 0.02, "lengths_Å": {"H95–C102": 3.62, "Al100–O94": 1.98, "O94–H95": 0.96, "Al100–C102": 1.93}}, {"state": "saddle 2", "is": "a saddle", "energy_eV": 1.29, "lengths_Å": {"H95–C102": 1.46, "Al100–O94": 1.88, "O94–H95": 1.26, "Al100–C102": 2.05}, "angles_deg": {"O94–H95–C102": 154, "Al100–C102–H95": 57, "H95–O94–Al100": 64, "C102–Al100–O94": 85}, "imaginary_wavenumber_per_cm": 1319, "bonded_neighbours_Å": {"O94": "H95 1.26, Si72 1.67, Al100 1.88", "H95": "O94 1.26, Al100 1.74", "Al100": "O97 1.68, O96 1.76, O94 1.88, H95 1.74, C102 2.05, Si72 2.44", "C102": "H107 1.10, H106 1.11, C101 1.53, Al100 2.05"}, "bader_charges_e": {"O94": -1.54, "H95": 0.43, "Al100": 2.54, "C102": -0.65}, "gap_eV": {"r²SCAN+rVV10": 5.88, "HSE06-D3(BJ)": 6.74}, "dipole_e_Å": -0.09}, {"state": "intermediate 2", "is": "a minimum", "energy_eV": 0.13, "lengths_Å": {"H95–C102": 1.11, "Al100–O94": 1.74, "O94–H95": 3.07, "Al100–C102": 2.32}, "other_bonds_since_the_reactants": "Si72–Al100 formed"}, {"state": "the path's end", "is": "no minimum, but the point to which the atoms were dragged", "energy_eV": 0.72, "lengths_Å": {"H95–C102": 1.09, "Al100–O94": 1.72, "O94–H95": 4.66, "Al100–C102": 3.88}, "other_bonds_since_the_reactants": "Si72–Al100 formed"}, {"state": "the surface after the step", "is": "a minimum", "lengths_Å": {"Al100–O94": 1.72}, "bonded_neighbours_Å": {"O94": "Si72 1.65, Al100 1.72", "Al100": "O97 1.67, O94 1.72, O96 1.74, Si72 2.32"}, "bader_charges_e": {"O94": -1.66, "Al100": 2.54}, "gap_eV": {"r²SCAN+rVV10": 5.79, "HSE06-D3(BJ)": 6.77}, "band_edges_from_the_vacuum_eV": {"r²SCAN+rVV10": {"highest_filled": -8.04, "lowest_empty": -2.25}, "HSE06-D3(BJ)": {"highest_filled": -8.93, "lowest_empty": -2.16}}, "dipole_e_Å": -0.39, "other_bonds_since_the_reactants": "Si72–Al100 formed"}, {"state": "the leaving gas", "is": "a molecule of C₂H₆", "lengths_Å": {"H95–C102": 1.09}, "bonded_neighbours_Å": {"H95": "C102 1.09", "C102": "H106 1.09, H107 1.09, H95 1.09, C101 1.52"}, "bader_charges_e": {"H95": -0.02, "C102": 0.06}, "homo_lumo_gap_eV": {"r²SCAN+rVV10": 8.37, "HSE06-D3(BJ)": 8.77}}]}, "structures": {"about": "Positions in Å of the reacting groups and the atoms that hold them, with the vacuum along +z. The slab is periodic in its plane, so two bonded atoms may be printed a cell apart. The minima and saddles are r²SCAN+rVV10's.", "the path's start": "Si72 8.25 6.48 14.72; O94 7.12 7.43 15.36; H95 7.05 8.37 15.15; O96 8.35 5.15 15.62; O97 7.26 2.68 16.21; Al100 7.39 4.29 16.72; C101 5.46 4.20 18.92; C102 6.66 4.97 18.37; H103 5.70 3.14 19.08; H104 5.13 4.60 19.88; H105 4.60 4.23 18.24; H106 7.47 4.99 19.11; H107 6.41 6.03 18.20", "saddle 1": "Si72 8.43 6.07 14.63; O94 7.17 6.52 15.57; H95 6.73 7.37 15.48; O96 8.83 4.66 15.28; O97 7.14 2.73 16.20; Al100 7.90 4.17 16.66; C101 6.77 4.49 19.33; C102 8.01 4.81 18.47; H103 6.56 3.42 19.35; H104 6.90 4.83 20.36; H105 5.87 4.98 18.94; H106 8.90 4.37 18.93; H107 8.20 5.89 18.46", "saddle 2": "Si72 8.57 5.89 14.54; O94 7.35 5.95 15.68; H95 7.75 5.87 16.87; O96 9.15 4.43 14.99; O97 7.20 2.74 16.17; Al100 7.93 4.25 16.24; C101 7.01 4.83 19.01; C102 8.18 5.14 18.07; H103 6.60 3.84 18.83; H104 7.32 4.87 20.06; H105 6.21 5.55 18.87; H106 9.03 4.45 18.23; H107 8.64 6.10 18.31", "the surface after the step": "Si72 8.57 5.92 14.53; O94 7.32 5.81 15.60; O96 9.20 4.42 14.86; O97 7.29 2.61 16.20; Al100 7.76 4.16 15.80"}, "notes_on_the_results": {"doubts": ["The step draws O97 and O94, which are to hold Al100, from 5.4 to 3.3 Å apart. Its energies include any strain of that, and may be far lower at a closer pair."]}, "run_times": ["search for the lowest product with the learned potential PET-MAD and D3(BJ), 3 runs (107 to 123 atoms): 536 to 846 s each on 16 vCPUs (AMD EPYC, Intel Xeon).", "first guesses at the step's saddles with the learned potential PET-MAD and D3(BJ), 3 runs (107 to 123 atoms): 675 to 880 s each on 16 vCPUs (AMD EPYC).", "relaxations with a learned potential, and not DFT, 3 runs (99 to 115 atoms): 9 to 61 s each on one shared H100.", "checks of the proposed structures with the learned potential PET-MAD and D3(BJ), 4 runs (107 to 123 atoms): 74 to 336 s each on 8 vCPUs (AMD EPYC).", "r²SCAN+rVV10 relaxation in our DFT code, with the learned potential PET-MAD choosing the steps, 16 runs (99 to 115 atoms): 30 to 130 s each on 16 vCPUs (AMD EPYC, Intel Xeon, Intel Xeon 6975P-C).", "r²SCAN+rVV10 single point in our DFT code, with a search for lower electronic states, 22 runs (99 to 115 atoms): 40 to 164 s each on 16 vCPUs (AMD EPYC, AMD EPYC 9755, Intel Xeon).", "r²SCAN+rVV10 relaxation of a molecule in our DFT code, with the learned potential PET-MAD choosing the steps, 3 runs (8 to 22 atoms): 21 to 64 s each on 8 vCPUs (AMD EPYC).", "r²SCAN+rVV10 single point of a molecule in our DFT code, with a search for lower electronic states, 3 runs (8 to 22 atoms): 26 to 65 s each on 8 vCPUs (AMD EPYC, Intel Xeon).", "search for the step's paths with the learned potential PET-MAD and D3(BJ) (107 atoms): 6,663 s on 16 vCPUs (AMD EPYC).", "searches for saddles and their ends with a learned potential, and not DFT, 3 runs (107 atoms): 30 to 323 s each on one shared H100.", "turning groups about their bonds, with no energies: 3 s on 4 vCPUs (AMD EPYC).", "r²SCAN+rVV10 search for saddles and their ends in our DFT code, with the learned potential PET-MAD choosing the steps (107 atoms): 1,473 s on 16 vCPUs (AMD EPYC).", "rev-vdW-DF2 single point in our DFT code, with a search for lower electronic states, 2 runs (99 to 107 atoms): 45 to 49 s each on 16 vCPUs (AMD EPYC, Intel Xeon 6975P-C).", "RPBE single point in our DFT code, with a search for lower electronic states, 2 runs (99 to 107 atoms): 46 to 49 s each on 16 vCPUs (AMD EPYC, AMD EPYC 9755).", "HSE06-D3(BJ) single point in our DFT code, with a search for lower electronic states, 2 runs (99 to 107 atoms): 13 to 26 s each on one H100.", "ωB97M-V single point in our DFT code, with a search for lower electronic states, 2 runs (99 to 107 atoms): 24 to 25 s each on one H100.", "rev-vdW-DF2 single point of a molecule in our DFT code, with a search for lower electronic states (8 atoms): 22 s on 8 vCPUs (Intel Xeon).", "RPBE single point of a molecule in our DFT code, with a search for lower electronic states (8 atoms): 13 s on 8 vCPUs (AMD EPYC).", "HSE06-D3(BJ) single point of a molecule in our DFT code, with a search for lower electronic states (8 atoms): 21 s on 8 vCPUs (AMD EPYC).", "ωB97M-V single point of a molecule in our DFT code, with a search for lower electronic states (8 atoms): 64 s on 8 vCPUs (AMD EPYC).", "rev-vdW-DF2 single points on 3 structures in our DFT code, with a search for lower electronic states (107 atoms): 173 s on 16 vCPUs (AMD EPYC).", "RPBE single points on 3 structures in our DFT code, with a search for lower electronic states (107 atoms): 106 s on 16 vCPUs (Intel Xeon).", "HSE06-D3(BJ) single points on 3 structures in our DFT code, with a search for lower electronic states (107 atoms): 43 s on one H100.", "ωB97M-V single points on 3 structures in our DFT code, with a search for lower electronic states (107 atoms): 73 s on one H100.", "r²SCAN+rVV10 force constants by finite differences in our DFT code, 4 runs (99 to 107 atoms): 618 to 1,832 s each on 16 vCPUs (Intel Xeon).", "r²SCAN+rVV10 force constants by finite differences in our DFT code (8 atoms): 139 s on 8 vCPUs (AMD EPYC).", "single points of a molecule or a capped cluster in HSE06-D3(BJ), ωB97M-V, r²SCAN+rVV10, in a triple-zeta basis, in our DFT code, 5 runs (8 to 24 atoms): 7 to 31 s each on 8 vCPUs (AMD EPYC).", "CCSD(T) of a molecule or a capped cluster in a triple-zeta basis, with MP2 in a quadruple-zeta one, in our DFT code, 4 runs (16 to 24 atoms): 41 to 813 s each on 32 vCPUs (AMD EPYC, Intel Xeon).", "CCSD(T) of a molecule or a capped cluster in a triple-zeta basis, with MP2 in a quadruple-zeta one, in our DFT code (8 atoms): 7 s on 8 vCPUs (Intel Xeon)."]}